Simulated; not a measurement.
{"formula": "PtSb2", "space_group": "Pa-3", "property": "relaxed structure and ground state", "method": {"name": "r²SCAN-L", "program": "VASP 6.6.1", "in_general": "The crystal is relaxed with density functional theory in VASP, a plane-wave PAW code, using r²SCAN-L, a meta-GGA functional that takes the density's Laplacian in place of the orbitals' kinetic energy, with spin. DFT starts from a learned potential's guess (PET-MAD or PET-OMat) where that lies near the starting structure, and from the starting structure too where the guess goes far. A few collinear magnetic orders are tried wherever a moment survives, and the relaxation keeps the starting symmetry unless such an order lowers it. All this is at 0 K, for perfectly ordered crystals, without zero-point energy, spin–orbit coupling, a Hubbard U or long-range dispersion forces. VASP gives the energies, forces and stresses, and our own optimiser moves the atoms and the cell, with the stress corrected for the finite cutoff. With moments it converges badly in VASP at these settings. In our tests on 16 small magnets a tenth of its runs failed, and only four crystals had a result after four or more hours on 16 CPUs. Four elements that it doesn't take here converged in it to energies that seem too low by over 0.1 eV per atom, and a compound could do the same.", "caveats": ["In our tests this functional took one or more elements, which it isn't run on, to energies that seem too low by over 0.1 eV per atom. A compound could do the same."]}, "values": {"volume_Å3_per_atom": 23.4, "density_g_per_cm3": 10.38, "formation_energy_eV_per_atom": -0.453, "band_gap_eV": 0.0, "magnetic_order": "none"}, "structure": {"cell": {"a": 6.548}, "sites": [["Pt", "4a", 0, 0, 0], ["Sb", "8c", 0.3755, 0.3755, 0.3755]], "relaxed_in": "r²SCAN-L", "starting_structure": "a measured one from the Crystallography Open Database", "before_relaxation": {"space_group": "Pa-3", "cell": {"a": 6.442}, "sites": [["Pt", "4a", 0, 0, 0], ["Sb", "8c", 0.3753, 0.3753, 0.3753]]}}, "measured": ["Measured at an unlisted temperature: a = 6.442 Å (Zeitschrift für anorganische und allgemeine Chemie, 1994; COD 9012348). The relaxed volume is 5.0% larger. In the measured cell, the relaxed fractional coordinates put every atom within 0.01 Å of its measured place."], "notes_on_the_results": {"notes": ["Relaxed PtSb₂: space group Pa-3, 12 atoms in the primitive cell, 23.40 Å³ per atom, 10.38 g/cm³", "Neighbours: Pt has 6 Sb at 2.72 Å [octahedron, angles 85 to 95°]. Sb has 3 Pt at 2.72 Å and 1 Sb at 2.82 Å.", "Formation energy: −0.453 eV per atom, from fcc Pt (space group Fm-3m) and rhombohedral Sb (space group R-3m).", "Magnetism: no moments. No lower state came from starting with parallel spins.", "Band gap (r²SCAN-L): none, as the valence and conduction bands overlap, by at least 0.17 eV. The density of states at the Fermi level, averaged over about 0.1 eV, is 0.09 per eV per atom."]}, "run_times": {"this_calculation": ["VASP, r²SCAN-L single point, 2 runs (12 atoms, light settings): 3.8 min (5×5×5 k-mesh) and 6.1 min (3×3×3 k-mesh, spin-polarised) on 4 vCPUs (AMD EPYC).", "VASP, r²SCAN-L single point, 2 runs (12 atoms): 4.0 min (5×5×5 k-mesh, spin-polarised, light settings) and 6.9 min (250 k-points) on 16 vCPUs.", "The learned potential PET-OMat, finite-difference Hessian to precondition DFT's relaxation (12 atoms): 8 s on 4 vCPUs (AMD EPYC).", "VASP, r²SCAN-L relaxation (12 atoms, 5×5×5 k-mesh, 3 steps): 6.4 min on 16 vCPUs (AMD EPYC).", "VASP, r²SCAN-L single point with band energies (12 atoms, 250 k-points, bands at 146 k-points): 19 min on 16 vCPUs (AMD EPYC).", "Together these used 10 vCPU-hours."]}}